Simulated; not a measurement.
{"step": "Hdmap* → dmap* + H*", "abbreviations": {"Hdmap": "1-dimethylamino-2-propanol, C5H13NO", "dmap": "1-dimethylamino-2-propoxide, C5H12NO"}, "face": "NiSi₂(111)", "about": "Part of a network of reactions for the thermal atomic layer deposition of NiSi2 on itself. The slab was cut from the crystal at rev-vdW-DF2's lattice (a = 5.437 Å), and is 10.9 Å thick, with its lowest 50% of atoms held and Si outermost. In rev-vdW-DF2 it had the lowest surface energy of 18 endings of 9 low-index faces that aren't polar, each in its smallest cell, at chemical potentials midway between those of the film's equilibria with its two neighbouring solids. In rev-vdW-DF2's tests of this slab with Cl, CO and an adatom, a finer k-mesh than the energies' moved an energy of adsorption by up to 0.02 eV (2.5%), a wider cell (where the site was the same) by 0.009 eV (1.1%), and more held layers by 0.01 eV (1.2%), where the percentages are of those energies' mean size.", "method": "Plane-wave PAW DFT in our DFT code. rev-vdW-DF2 made the structures and vibrations, from starts that learned potentials proposed, and r²SCAN+rVV10, optB88-vdW and RPBE are single points on those structures. optB88-vdW is close kin to rev-vdW-DF2, so their agreement shows little, and RPBE has no dispersion, so it binds large fragments too weakly. A star marks what is adsorbed. Each fragment is alone in its cell on a clean face, where a film that grows is crowded and rough. Energies are electronic, with no zero-point energy unless they say so. The slab is Ni36Si72, with its lowest 54 atoms held, in a cell of 1.15 nm² by 27.5 Å, with a dipole correction. Its k-mesh is 2×2 shifted for structures and 3×3 shifted for energies, which are extrapolated from a Gaussian smearing of 0.2 eV. Each energy had a search for lower electronic states. rev-vdW-DF2's also tested for a magnet, and the other methods have spin only where it found one. Wavenumbers are with the slab held still, so by the reduced mass the stretch of a bond to one of its atoms is too low, by up to about half where that atom is much the lighter. Reactants and products are each at their lowest found, and apart, from runs that aren't among those timed here. Free molecules and solids were relaxed in rev-vdW-DF2 too, in cells and meshes of their own, and each method has one cutoff for them and the slab. Atoms count as bonded within 1.22 times the sum of their covalent radii plus 0.1 Å, and hollows of different stacking aren't told apart.", "search": "The learned potential PET-MAD began 18 scans and 40 guesses with the bonds half made, and refined the lowest, which it also tried at 24 other places. Another learned potential climbed from 32 copies of the lowest tops. DFT tried 4 of the lowest paths, and a lower one may exist. Moves between sites and conformers are taken to be faster than the step. One calculator jumped between all these structures, which is the likely cause of any warning on its trajectory's energy.", "known_errors": ["Against 15 barriers of small molecules on Ru, Rh, Ir and NiAl, derived from measurements (three are those of functionals that match molecular beams, one of them RPBE), the mean absolute error was 0.41 eV (46% of the mean size) in rev-vdW-DF2, 0.50 (55%) in r²SCAN+rVV10, 0.35 (39%) in optB88-vdW and 0.16 (18%) in RPBE. On average rev-vdW-DF2 put the 7 from the gas 0.56 eV (77%) too low, the 5 splittings on the surface 0.29 eV (31%) too low and the 3 recombinations 0.28 eV (22%) too high. In rev-vdW-DF2, 29 differences between them of over 0.2 eV (0.87 on average) were 58% off, and 86% had the right sign. So rev-vdW-DF2 missed our pass mark (0.2 eV and 25%, with differences under 50% off and 85% right in sign). RPBE met it. Trends between faces are barely tested. No measured case had a halogen, a precursor or a large ligand, or was on Mo or a silicide.", "A random 162 steps were searched again on PET-MAD alone, about three times as hard and from another seed. In rev-vdW-DF2 its top was over 0.1 eV lower (about 14% of a typical barrier) in 24, and that much higher in 11. Only 10 of the lower ones were converged saddles that lead to the products, and those were at most 0.5 eV lower.", "As a test of the program alone, VASP made r²SCAN+rVV10 single points on the same structures for 1099 steps of smaller fragments without spin. Its barriers differed from our DFT code's by a mean 0.004 eV (0.6% of their mean size), and by at most 0.03."], "outcome": "The top is a saddle that was converged on DFT's forces, with a negative curvature along its mode. DFT relaxations from its two sides gave the structures before and after it. Those could stop at 0.05 eV/Å, so either may be a shelf and no true minimum.", "top_above_the_reactants_eV": {"rev-vdW-DF2": 0.51, "r²SCAN+rVV10": 0.54, "optB88-vdW": 0.53, "RPBE": 0.8, "range": "0.29 eV, 49% of their mean size (0.03 eV without RPBE)"}, "top_above_the_free_molecule_eV": {"rev-vdW-DF2": -0.55, "r²SCAN+rVV10": -0.69, "optB88-vdW": -0.61, "RPBE": 0.88, "range": "1.57 eV, 230% of their mean size (0.14 eV without RPBE)", "signs": "differ, but only by RPBE's"}, "reaction_energy_eV": {"rev-vdW-DF2": -1.11, "r²SCAN+rVV10": -1.3, "optB88-vdW": -1.18, "RPBE": -0.86, "range": "0.44 eV, 40% of their mean size (0.19 eV without RPBE)", "signs": "agree"}, "rates": {"about": "By transition-state theory, at kT/h over the highest in free energy of the top and the two sides, with no tunnelling, diffusion or count of equivalent paths. Where two fragments meet, a constant is per site, and is to be multiplied by both coverages. The adsorbate's atoms vibrate harmonically on a rigid slab, with imaginary modes and those under 50 cm⁻¹ raised to that, which understates the entropy of what is loosely bound.", "°C": [200, 300, 400], "forward": {"rev-vdW-DF2_zero_point_change_to_the_top_eV": -0.19, "rev-vdW-DF2_prefactor_over_the_top_at_300_°C_per_s": "5.8e+11", "log10_rate_constant_per_s": {"rev-vdW-DF2": [8.4, 9.0, 9.4], "r²SCAN+rVV10": [8.1, 8.7, 9.2], "optB88-vdW": [8.2, 8.8, 9.3], "RPBE": [5.3, 6.4, 7.2], "range": [3.1, 2.6, 2.2], "range_without_RPBE": [0.3, 0.3, 0.2]}}, "backward": {"rev-vdW-DF2_zero_point_change_to_the_top_eV": -0.09, "rev-vdW-DF2_prefactor_over_the_top_at_300_°C_per_s": "8.8e+12", "log10_rate_constant_per_s": {"rev-vdW-DF2": [-3.4, -0.5, 1.5], "r²SCAN+rVV10": [-5.7, -2.4, -0.1], "optB88-vdW": [-4.4, -1.3, 0.9], "RPBE": [-3.8, -0.9, 1.2], "range": [2.3, 1.9, 1.6], "range_without_RPBE": [2.3, 1.9, 1.6]}}, "from_the_gas": {"about": "Of an ideal gas that is trapped at every collision, and then either leaves or takes this step, on 15 sites a nm².", "collisions_per_site_and_s_at_10_Pa": [8000.0, 7200.0, 6700.0], "log10_chance_per_collision": {"rev-vdW-DF2": [-0.1, -0.5, -1.1], "r²SCAN+rVV10": [0.0, 0.0, -0.3], "optB88-vdW": [0.0, -0.2, -0.7], "RPBE": [-14.4, -12.9, -11.8], "range": [14.4, 12.9, 11.5], "range_without_RPBE": [0.1, 0.5, 0.8]}}}, "in_rev-vdW-DF2": {"apart": {"Hdmap*": "N to 1 Si", "dmap*": "O to 1 Si; N to 1 Si", "H*": "H to 1 Si"}, "along_the_path": {"before": {"eV_against_the_top_on_the_structures_mesh": -0.32, "parting_O7–H8_Å": 0.99, "bonded": "O to 1 Si; N to 1 Si"}, "top": {"eV_against_the_top_on_the_structures_mesh": 0.0, "parting_O7–H8_Å": 1.28, "bonded": "O to 1 Si; H to 1 Si; N to 1 Si"}, "after": {"eV_against_the_top_on_the_structures_mesh": -1.54, "parting_O7–H8_Å": 3.63, "bonded": "O to 1 Si; H to 1 Si; N to 1 Si"}}, "at_the_top": {"bonds_to_the_slab_Å": {"O7–Si(s)": [1.84], "H8–Si(s)": [1.89], "N12–Si(s)": [2.17]}, "own_bonds_Å": {"C1–C5": 1.52, "C5–O7": 1.46, "C5–C9": 1.53, "C9–N12": 1.5, "N12–C13": 1.48, "N12–C17": 1.49}, "bader_charge_e": -0.45, "bader_charges_e": {"C1": 0.03, "C5": 0.43, "O7": -1.2, "C9": 0.28, "N12": -1.05, "C13": 0.27, "C17": 0.27}, "work_function_eV": {"clean": 4.74, "with_it": 3.26}, "largest_move_of_a_slab_atom_Å": 0.17, "wavenumbers_cm-1": "1376i 62 87 88 126 149 193 209 237 247 261 287 314 336 400 438 462 509 552 793 808 838 898 903 954 973 1000 1037 1074 1081 1109 1150 1165 1211 1274 1289 1333 1359 1370 1384 1406 1416 1425 1433 1437 1440 1446 1457 2908 2917 2921 2932 2942 2969 2997 3002 3010 3021 3024 3029", "structure_Å": "C1 0.00 0.00 3.87; H2 -0.87 0.57 4.22; H3 0.34 -0.67 4.68; H4 0.81 0.71 3.64; C5 -0.35 -0.81 2.63; H6 0.53 -1.38 2.29; O7 -0.65 0.14 1.56; H8 -1.87 0.32 1.19; C9 -1.54 -1.74 2.87; H10 -2.47 -1.25 2.54; H11 -1.63 -1.91 3.96; N12 -1.50 -3.09 2.23; C13 -0.33 -3.87 2.70; H14 0.60 -3.41 2.34; H15 -0.39 -4.88 2.29; H16 -0.33 -3.91 3.80; C17 -2.73 -3.81 2.65; H18 -3.61 -3.25 2.30; H19 -2.76 -3.90 3.75; H20 -2.74 -4.81 2.20; Si(s) 0.29 0.18 -0.02; Si(s) -3.39 0.22 0.08; Si(s) -1.51 -3.09 0.06"}}, "notes": ["No barrier was sought between the gas and its adsorbed state."], "run_times": ["a search for a fragment's poses with the learned potential PET-MAD (128 atoms): 1,435 s on 16 vCPUs (AMD EPYC).", "a search for a step's saddles with the learned potential PET-MAD (128 atoms): 1,242 s on 16 vCPUs (Intel Xeon).", "rev-vdW-DF2 search for a saddle and its ends in our DFT code, with the learned potential PET-MAD choosing the steps, 2 runs (128 atoms): 1,317 to 2,867 s each on 16 vCPUs (Intel Xeon).", "rev-vdW-DF2 relaxation of a slab in our DFT code (108 atoms): 33 s on 16 vCPUs (AMD EPYC).", "rev-vdW-DF2 single point on a slab in our DFT code, with a search for lower electronic states, 3 runs (108 to 128 atoms): 26 to 306 s each on 16 vCPUs (AMD EPYC).", "r²SCAN+rVV10 single point on a slab in our DFT code, with a search for lower electronic states, 2 runs (108 to 128 atoms): 128 to 399 s each on 16 vCPUs (AMD EPYC, Intel Xeon).", "optB88-vdW single point on a slab in our DFT code, with a search for lower electronic states, 2 runs (108 to 128 atoms): 47 to 51 s each on 16 vCPUs (AMD EPYC).", "RPBE single point on a slab in our DFT code, with a search for lower electronic states, 2 runs (108 to 128 atoms): 45 to 77 s each on 16 vCPUs (AMD EPYC).", "searches for saddles and their ends with a learned potential, and not DFT (128 atoms): 13 s on one shared H100.", "rev-vdW-DF2 force constants of an adsorbate by finite differences in our DFT code, 4 runs (128 atoms): 627 to 2,046 s each on 16 vCPUs (AMD EPYC, Intel Xeon)."]}